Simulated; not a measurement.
{"formula": "Bi4HgSeS6", "space_group": "C2/m", "property": "spin–orbit splittings at the band edges", "method": {"name": "r²SCAN with spin–orbit coupling", "program": "dft", "known_error": "In our tests on 11 semiconductors with no atom heavier than tellurium, r²SCAN's split-off energies were typically 5% under the measured ones (in Carrier and Wei, arXiv:cond-mat/0403409), while its gaps are usually too narrow, and its spin splittings have had only one test against measurement (Sakano et al., arXiv:1205.3005)."}, "notes": ["The bands, and so the gap, were made self-consistent with spin–orbit coupling, with no atom moved.", "The crystal has an inversion, which with time reversal keeps every level twofold, so no band's spins are split.", "Coordinates of k are in the reciprocal axes of the conventional cell.", "The remaining notes are on the crystal's structure and ground state.", "The ground state's two gaps alone don't show whether spin–orbit coupling has inverted the bands.", "Without spin–orbit coupling, the gap in r²SCAN+rVV10 of a compound of Pb, Bi or Po can be far wider than the real one, as it is in PbTe and Bi₂Te₃.", "With spin–orbit coupling a gap in r²SCAN+rVV10 is usually too narrow, unless the bands are inverted, so it needn't be nearer the real one than the gap without."], "caution": "Some of these results are doubtful; see the notes after them.", "structure": {"cell": {"a": 13.667, "b": 4.063, "c": 11.621, "beta": 106.15}, "sites": [["Bi", "4i", 0.1241, 0, 0.4231], ["Bi", "4i", 0.3155, 0, 0.1583], ["Hg", "2a", 0, 0, 0], ["Se", "2d", 0, 0.5, 0.5], ["S", "4i", 0.0349, 0, 0.8088], ["S", "4i", 0.2613, 0, 0.6419], ["S", "4i", 0.3285, 0, 0.9387]], "relaxed_in": "r²SCAN+rVV10", "starting_structure": "a calculated one, made by putting other elements into a structure from the Materials Project or the Crystallography Open Database and relaxing it with the learned potential PET-OMat"}, "values": {"r²SCAN_gap_without_the_coupling_eV": 1.2, "r²SCAN_gap_with_the_coupling_eV": 0.55, "valence_top_at": "near k = (1, 0, −0.17)", "conduction_bottom_at": "zone-boundary point k = (1, 0, 0)", "valence_spin_splitting_meV": 0, "valence_spin_splitting_coefficient_α_eV_Å": 0, "conduction_spin_splitting_meV": 0, "conduction_spin_splitting_coefficient_α_eV_Å": 0}, "ground_state": {"method": "r²SCAN+rVV10", "program": "dft", "energy_above_hull_meV_per_atom": 13, "magnetic_order": "none"}, "notes_on_the_results": {"notes": ["In so narrow a gap the coupling may have inverted the bands, which this calculation doesn't check.", "Without the coupling, the conduction edge at the zone-boundary point k = (1, 0, 0) has three levels within 750 meV. With it, the second pair of levels there lies 898 meV higher than the first, and the third 1.23 eV higher. The closest fit to one threefold level has a split-off energy of 862 meV. That doesn't count as a value, since levels so far apart may be unrelated, and fit by chance.", "Without the coupling, the valence edge isn't a threefold level that lies clear of the other bands, so it gets no split-off energy."]}, "run_times": {"this_property": ["r²SCAN single point, 2 runs (12 atoms): 18 s (36 k-points) and 42 s (120 k-points) on 4 vCPUs (Intel Xeon).", "r²SCAN single point with band energies (12 atoms, 36 k-points, bands at 73 k-points): 11 s on 16 vCPUs (Intel Xeon).", "r²SCAN single point with band energies, 2 runs (12 atoms, 36 k-points): 19 s (bands at 11 k-points) and 25 s (bands at 26 k-points) on 4 vCPUs (Intel Xeon).", "r²SCAN+SOC single point with band energies (12 atoms, 36 k-points, with a search for the band edges over many further k-points): 23 s on 16 vCPUs (Intel Xeon).", "Together these used 16 vCPU-minutes."]}}